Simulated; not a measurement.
{"material": "Zr₂Cu on Si(001)", "family": "metallic compounds on silicon and germanium", "design": {"semiconductor": "Si", "face": "(001)", "contact": "Zr2Cu"}, "name": "Zr₂Cu on Si(001)", "semiconductor": "Si", "semiconductor_face": "(001)", "contact": "Zr2Cu", "contact_structure": "relaxed from COD 1524981", "contact_space_group": "I4/mmm", "spin": "none, so any magnetic order is left out", "terminating_element": null, "segregated_element": null, "method": "Periodic cells of alternating semiconductor and contact, each with two interfaces and its own orientation of the contact, which takes the strain. The learned potential PET-MAD chose each cell's endings and arrangement. Our DFT code then relaxed all but the semiconductor's middle in r²SCAN (PAW, 480 eV). A barrier joins r²SCAN's Fermi level to the bulk's HSE06 band edges through the electrostatic potential in that middle, with spin–orbit coupling in the valence edge. It and the interface energy are means of the cell's two interfaces. The interface energy is against the bulk semiconductor and the strained contact, whose strain energy is the learned potential's, at the chemical potentials given, which are in the middle of any range that is left free, and against the pure element for any added atoms. That with no reservoir has each cell at the potentials that favour it least, of those that the two crystals allow. A relaxation has settled once its forces are under 0.12 eV/Å and the next step promises under 0.03 eV, or once they are under 0.35 eV/Å and two steps have gained under 0.03 eV.", "check_against_measurements": {"summary": "This method failed its comparison with measurements on such contacts. Against published barriers of 12 compound contacts on Si and Ge, half of them sputtered nitrides and most with one reading, it was 0.30 eV off (root mean square). The difference between two contacts was 0.36 eV off, which is worse than the 0.26 eV of predicting none, and had the right sign in only 7 of 18 pairs that differ by 0.2 eV or more. Three of the nitrides, including the worst miss, had an amorphous layer at the interface, which the calculation lacks, but it fails without them too. SiGe and interface energies are unchecked. So these values are this method's, and aren't known to be a real contact's.", "properties": {}}, "notes": ["every interface is clean and at 0 K; the search lets the outer 3 to 4 Å of each crystal mix, which for a reactive metal can take up most or all of the contact, as that may be only 11 Å thick", "the search is short and can miss the lowest arrangement, and the barriers have no image lowering or band bending", "the k-mesh is shifted to leave out the zone's centre, so states at a band's very edge aren't sampled; a negative barrier means that the Fermi level lies in the band, and its size is rough", "VASP supplied the band edges' small steps from the k-mesh to the true extrema, and the spin–orbit shift"], "caution": "Some of these results are doubtful; see the notes after them.", "electron_barrier_eV": 0.31, "hole_barrier_eV": 0.81, "hse06_band_gap_eV": 1.12, "interface_energy_J_per_m2": -1.32, "interface_energy_with_no_reservoir_J_per_m2": -1.15, "values_are": "means over the cells", "cells_without_a_result": 0, "barrier_standard_error_eV": 0.14, "barrier_standard_error_is": "from the 0.14 eV by which such a contact's cells usually scatter", "chemical_potentials_against_the_elements_eV": {"Si": 0.0, "Zr": -0.1, "Cu": -0.2}, "cells": [{"contact_face": "(001)", "contact_strains_percent": [6.9, 6.9], "area_angstrom2": 59.2, "formula": "Cu10Si72Zr32", "electron_barrier_eV": 0.31, "hole_barrier_eV": 0.81, "interface_energy_J_per_m2": -1.32, "depth_of_the_deepest_atom_whose_bonding_differs_from_the_bulks_angstrom": 4.2, "k_mesh": [4, 4, 1], "largest_force_eV_per_angstrom": 0.078, "relaxation_settled": true, "thickest_mixed_layer_angstrom": 3.5, "contact_atoms": 42, "contact_atoms_over_3.6_angstrom_from_the_semiconductors": 15, "structure_from_the_learned_potential": {"lattice_angstrom": [[7.693, 0.0, 0.0], [0.0, 7.693, 0.0], [-2.618, -0.524, 37.634]], "species": ["Zr", "Zr", "Zr", "Zr", "Zr", "Si", "Si", "Si", "Zr", "Zr", "Zr", "Zr", "Si", "Zr", "Si", "Si", "Zr", "Si", "Si", "Si", "Si", "Si", "Si", "Si", "Si", "Si", "Si", "Si", "Si", "Si", "Si", "Si", "Si", "Si", "Si", "Si", "Si", "Si", "Si", "Si", "Si", "Si", "Si", "Si", "Si", "Si", "Si", "Si", "Si", "Si", "Si", "Si", "Si", "Si", "Si", "Si", "Si", "Si", "Si", "Si", "Si", "Si", "Si", "Si", "Si", "Si", "Si", "Si", "Si", "Si", "Si", "Si", "Si", "Si", "Si", "Si", "Si", "Si", "Zr", "Si", "Zr", "Si", "Zr", "Zr", "Zr", "Zr", "Si", "Si", "Si", "Zr", "Zr", "Zr", "Zr", "Zr", "Cu", "Cu", "Cu", "Cu", "Cu", "Zr", "Zr", "Zr", "Zr", "Zr", "Zr", "Zr", "Zr", "Zr", "Zr", "Cu", "Cu", "Cu", "Cu", "Cu"], "cartesian_positions_angstrom": [[3.948, 1.116, -14.494], [2.527, 4.28, -14.513], [6.978, 2.52, -14.165], [0.966, 7.232, -14.131], [5.517, 5.874, -13.706], [4.553, 3.327, -13.024], [0.391, 4.705, -12.964], [3.184, 7.374, -12.382], [1.793, 2.059, -12.117], [5.551, 1.106, -11.758], [2.847, 4.92, -11.487], [0.351, 6.771, -11.195], [5.268, 6.315, -10.983], [6.438, 3.914, -11.013], [3.764, 2.702, -10.268], [7.677, 1.569, -10.101], [3.523, 7.717, -9.529], [4.189, 5.046, -9.197], [5.688, 1.881, -8.879], [1.813, 2.013, -8.789], [6.694, 5.874, -8.893], [1.564, 5.741, -8.892], [5.814, 3.897, -7.611], [5.8, 7.635, -7.53], [1.891, 3.911, -7.443], [1.88, 7.684, -7.416], [3.879, 3.867, -6.158], [3.862, -0.022, -6.126], [-0.016, 3.835, -6.106], [-0.032, 0.017, -6.093], [3.846, 5.77, -4.76], [3.846, 1.923, -4.76], [0.0, 5.77, -4.76], [0.0, 1.923, -4.76], [5.77, 1.923, -3.4], [5.77, 5.77, -3.4], [1.923, 1.923, -3.4], [1.923, 5.77, -3.4], [5.77, 3.846, -2.04], [5.77, 7.693, -2.04], [1.923, 3.846, -2.04], [1.923, 7.693, -2.04], [0.0, 0.0, -0.68], [0.0, 3.846, -0.68], [3.846, 0.0, -0.68], [3.846, 3.846, -0.68], [0.0, 1.923, 0.68], [0.0, 5.77, 0.68], [3.846, 1.923, 0.68], [3.846, 5.77, 0.68], [1.923, 5.77, 2.04], [1.923, 1.923, 2.04], [5.77, 5.77, 2.04], [5.77, 1.923, 2.04], [1.923, 7.693, 3.4], [1.923, 3.846, 3.4], [5.77, 7.693, 3.4], [5.77, 3.846, 3.4], [3.846, 3.846, 4.76], [3.846, 0.0, 4.76], [0.0, 3.846, 4.76], [0.0, 0.0, 4.76], [3.878, 5.767, 6.162], [3.879, 1.919, 6.117], [7.654, 5.784, 6.176], [7.663, 1.916, 6.048], [1.874, 1.809, 7.348], [5.824, 1.982, 7.47], [1.926, 5.667, 7.49], [5.757, 5.847, 7.625], [1.721, 3.636, 8.748], [2.043, 7.643, 8.792], [5.755, 3.856, 8.901], [5.923, 0.166, 8.966], [3.737, 3.305, 9.949], [3.856, 0.874, 10.0], [0.286, 0.085, 10.323], [7.404, 3.546, 10.551], [1.905, 5.293, 10.748], [7.062, 5.856, 11.409], [5.874, 0.753, 11.94], [3.416, 7.211, 11.958], [4.743, 4.757, 12.115], [2.645, 2.256, 12.242], [0.98, 7.409, 13.064], [7.564, 3.874, 13.296], [2.447, 5.013, 13.611], [4.834, 2.359, 13.825], [6.306, 6.433, 13.931], [3.797, 7.488, 14.672], [6.924, 1.196, 15.136], [2.234, 2.677, 15.198], [5.028, 4.542, 15.341], [0.741, 5.779, 15.583], [7.444, 3.467, 16.671], [4.657, 1.971, 16.608], [1.5, 0.503, 16.779], [5.926, 6.809, 16.702], [3.021, 5.324, 16.996], [6.842, 1.291, 18.302], [3.771, 7.544, 18.233], [0.584, 5.975, 18.425], [5.323, 4.372, 18.338], [2.23, 2.962, 18.196], [7.565, 3.586, 20.259], [4.471, 2.093, 20.332], [1.485, 0.692, 20.221], [6.097, 6.686, 20.42], [2.992, 5.21, 20.326], [0.814, 5.974, 21.681], [4.986, 4.399, 22.06], [2.357, 3.147, 21.999], [6.658, 1.349, 21.913], [3.738, 7.374, 21.86]]}, "structure_relaxed_in_r2scan": {"lattice_angstrom": [[7.693, 0.0, 0.0], [0.0, 7.693, 0.0], [-2.704, -0.418, 37.754]], "species": ["Zr", "Zr", "Zr", "Zr", "Zr", "Si", "Si", "Si", "Zr", "Zr", "Zr", "Zr", "Si", "Zr", "Si", "Si", "Zr", "Si", "Si", "Si", "Si", "Si", "Si", "Si", "Si", "Si", "Si", "Si", "Si", "Si", "Si", "Si", "Si", "Si", "Si", "Si", "Si", "Si", "Si", "Si", "Si", "Si", "Si", "Si", "Si", "Si", "Si", "Si", "Si", "Si", "Si", "Si", "Si", "Si", "Si", "Si", "Si", "Si", "Si", "Si", "Si", "Si", "Si", "Si", "Si", "Si", "Si", "Si", "Si", "Si", "Si", "Si", "Si", "Si", "Si", "Si", "Si", "Si", "Zr", "Si", "Zr", "Si", "Zr", "Zr", "Zr", "Zr", "Si", "Si", "Si", "Zr", "Zr", "Zr", "Zr", "Zr", "Cu", "Cu", "Cu", "Cu", "Cu", "Zr", "Zr", "Zr", "Zr", "Zr", "Zr", "Zr", "Zr", "Zr", "Zr", "Cu", "Cu", "Cu", "Cu", "Cu"], "cartesian_positions_angstrom": [[3.972, 1.166, -14.542], [2.5, 4.198, -14.562], [7.005, 2.487, -14.195], [1.067, 7.184, -14.175], [5.515, 5.958, -13.702], [4.606, 3.379, -13.101], [0.406, 4.682, -12.963], [3.237, 7.441, -12.411], [1.785, 2.098, -12.122], [5.515, 1.187, -11.746], [2.931, 4.96, -11.588], [0.4, 6.792, -11.231], [5.306, 6.386, -10.973], [6.465, 3.942, -10.949], [3.727, 2.762, -10.256], [7.688, 1.531, -10.136], [3.495, 7.786, -9.584], [4.156, 5.053, -9.248], [5.662, 1.871, -8.933], [1.793, 2.047, -8.775], [6.789, 5.913, -8.945], [1.621, 5.78, -8.957], [5.766, 3.925, -7.666], [5.805, 7.622, -7.552], [1.851, 3.951, -7.43], [1.88, 7.694, -7.408], [3.861, 3.851, -6.161], [3.868, -0.024, -6.133], [-0.072, 3.846, -6.119], [-0.039, 0.019, -6.093], [3.846, 5.77, -4.76], [3.846, 1.923, -4.76], [0.0, 5.77, -4.76], [0.0, 1.923, -4.76], [5.77, 1.923, -3.4], [5.77, 5.77, -3.4], [1.923, 1.923, -3.4], [1.923, 5.77, -3.4], [5.77, 3.846, -2.04], [5.77, 7.693, -2.04], [1.923, 3.846, -2.04], [1.923, 7.693, -2.04], [0.0, 0.0, -0.68], [0.0, 3.846, -0.68], [3.846, 0.0, -0.68], [3.846, 3.846, -0.68], [0.0, 1.923, 0.68], [0.0, 5.77, 0.68], [3.846, 1.923, 0.68], [3.846, 5.77, 0.68], [1.923, 5.77, 2.04], [1.923, 1.923, 2.04], [5.77, 5.77, 2.04], [5.77, 1.923, 2.04], [1.923, 7.693, 3.4], [1.923, 3.846, 3.4], [5.77, 7.693, 3.4], [5.77, 3.846, 3.4], [3.846, 3.846, 4.76], [3.846, 0.0, 4.76], [0.0, 3.846, 4.76], [0.0, 0.0, 4.76], [3.895, 5.772, 6.166], [3.883, 1.921, 6.113], [7.661, 5.782, 6.18], [7.648, 1.916, 6.042], [1.872, 1.847, 7.324], [5.821, 1.927, 7.481], [1.943, 5.701, 7.49], [5.771, 5.832, 7.648], [1.728, 3.669, 8.728], [2.016, 7.705, 8.775], [5.756, 3.806, 8.891], [5.941, 0.13, 9.022], [3.729, 3.266, 9.973], [3.82, 0.842, 10.029], [0.361, 0.125, 10.417], [7.385, 3.581, 10.579], [1.878, 5.227, 10.828], [7.034, 5.848, 11.446], [5.832, 0.67, 11.98], [3.364, 7.158, 11.969], [4.717, 4.731, 12.176], [2.571, 2.188, 12.279], [0.928, 7.333, 13.072], [7.524, 3.808, 13.308], [2.4, 4.972, 13.622], [4.824, 2.282, 13.874], [6.288, 6.375, 14.05], [3.735, 7.446, 14.677], [7.022, 1.137, 15.142], [2.239, 2.643, 15.206], [4.86, 4.516, 15.329], [0.733, 5.653, 15.634], [7.287, 3.413, 16.559], [4.757, 1.94, 16.509], [1.659, 0.378, 16.775], [5.81, 6.82, 16.669], [3.07, 5.596, 17.074], [6.883, 1.342, 18.341], [3.846, 7.715, 18.341], [0.608, 6.069, 18.457], [5.32, 4.343, 18.344], [2.148, 2.999, 18.201], [7.607, 3.613, 20.35], [4.449, 2.216, 20.449], [1.493, 0.691, 20.332], [6.159, 6.721, 20.502], [2.997, 5.269, 20.291], [0.931, 5.941, 21.779], [4.824, 4.568, 22.198], [2.339, 3.396, 22.142], [6.539, 1.365, 22.009], [3.765, 7.358, 21.9]]}}], "notes_on_the_results": {"notes": ["in its cell the two crystals have mixed, so the interface isn't abrupt: the barrier there is that of the mixed layer found, and not of the contact's own crystal and face, and the interface energy includes the heat of that reaction, as far as this thin cell and short search let it go", "the search could add or remove atoms at the chemical potentials given, as if from a reservoir, and the interface energy includes what that gained; had the two crystals been their only source, with pure elements left over, the same cells would give −1.15 J/m², or less if those elements reacted in turn"]}, "run_times": ["structure search with the learned potential PET-MAD, 2 runs (114 to 139 atoms): 433 to 736 s each on 16 vCPUs (AMD EPYC, Intel Xeon).", "r²SCAN relaxation in our DFT code (114 atoms): 79 s on 16 vCPUs (AMD EPYC).", "r²SCAN single point in our DFT code (114 atoms): 658 s on 16 vCPUs (Intel Xeon)."]}